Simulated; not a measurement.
{"film": "amorphous In–Ti oxide (In:Ti = 5:1)", "defect": "one added H", "series": "Added H atoms in amorphous In–Ti oxide (In:Ti = 5:1), from site to site", "method": "Plane-wave PAW DFT in our DFT code, at the one k-point (¼, ¼, ¼) and at the film's own fixed lattice. r²SCAN found the structures, with the middle of a smooth cutoff at 330 eV in the searches and then at 540 eV. HSE06, DD-PBE0 and HISS are single points at those structures, at 510 eV. DD-PBE0 has 1/ε∞ = 0.24 of exact exchange, by the film's calculated ε∞, and HISS is a double range-separated hybrid. An even number of electrons was relaxed without spin, and then tested for a lower magnetic state in r²SCAN, but in the hybrids' single points only at saddles with a narrow gap, and where Ti has about a fifth or more of r²SCAN's highest filled level. \"HSE06, relaxed\" is no single point, but has each structure converged again in HSE06. At each charge DFT relaxed starting structures about the site, and for a full shell that stayed there a learned potential proposed more. The lowest form at the site was taken, which needn't be the lowest in the cell. Where hops were searched, it then settled, step by step, into any lower minimum that it reaches with its electrons kept, either over less than 0.2 eV or, if that minimum is no hop away, by a way no higher than its lowest hop. Values are for the settled form unless they say otherwise. No search was made for single electrons on one or two Ti ions, which r²SCAN may not hold. H was searched throughout one sphere, of radius 3.5 Å about an O, so its forms lie at different places. At +1 it's a hydroxyl. At −1 it was searched as H⁻ on metal, and separately as a hydroxyl beside two electrons that metals trap within 4.2 Å of the H, and a level takes the lower of those in each method unless it says otherwise. That second search mostly began by drawing two metals together as the O between them made way, or by making room for a lone pair on any Sn, Sb or Ge. It had no learned potential, hops or settling, so how fast its form arises is unknown, and charge 0 wasn't started from it. A hop moves an O or H by over 1.5 Å to another site, or changes what an H is bonded to. It keeps any trapped electrons at every minimum and saddle on its way, and in r²SCAN has a barrier back of at least 0.15 eV. Its barrier is r²SCAN's highest saddle over the start, with no zero-point energy or correction for images. Where it has several, those within 0.1 eV of that one were tested too, and some lower ones, as where its prefactor is large. Its rate adds the waiting time over any of them that lengthens the wait by a quarter or more in some method. An untested one may still be the slowest. A rate is along that one way, and counts no time in any minimum but the start. A hop's end may fall further. A single hop may be undone, so these aren't the activation energies of diffusion. Climbing-image nudged elastic bands (NEBs) ran towards the likeliest neighbouring minima. A saddle was sought at each hump, and any that converged was relaxed down both sides, until saddles, or NEBs with no hump, joined the two ends, or a few rounds had run. The lowest hops found are given, with each sort of end in turn. Rates are from harmonic transition-state theory with quantum modes and no thermal expansion, times Skodje and Truhlar's tunnelling factor for a parabolic barrier. A prefactor is one saddle's rate divided by exp(−barrier/kT), so it includes the zero-point energy, which the barrier leaves out. Every method's rate has r²SCAN's prefactor, in which any other mode within 15 cm⁻¹ of zero counts as 15. The modes are the whole cell's, at the lower cutoff. Structures and charges are r²SCAN's. A metal counts as bonded to O and to H within 2.65 and 2.45 Å for In and 2.55 and 2.3 Å for Ti. A bond to O is broken or made if it passes that by 0.15 Å on both sides. Coordinates are in Å from the O, the vacant site, the H or the middle of two H.", "film's_making": "The film is modelled by 6 cubic and periodic cells of 155 atoms, with no surface and no hydrogen of their own. They're fully oxidised (In at +3, Ti at +4), so no cation dopes them, and they have no carriers. A learned potential cooled each from a melt, at 30 K/ps from 1,900 to 700 K, at no pressure. Its cations began mixed at random, and cells so small can't show whether they would separate. 1 more of this film's cells was dropped for beginning to crystallise. r²SCAN relaxed the cells to zero pressure, though a cube keeps a shear stress, mostly of 1 to 2 GPa, and aged them: it put a vacancy (neutral, and +2) or a proton at each O, or a hydride beside each metal atom, relaxed, undid that and relaxed again, and kept forms that were over 0.04 eV lower with no O–O or metal–metal bond. A wider search can still find lower ones. A sputtered or ALD film isn't made so, and its structure may differ.", "known_errors": "A random sample of defects was repeated, across some tens of amorphous oxides of In or Sn with various other cations. At the same structures, 55 r²SCAN barriers differed in VASP by 0.04 eV (root mean square; 5% of their mean). Against the RPA at the same structures, 227 barriers differed by 14% of their mean in r²SCAN, 8% in HSE06, 7% in DD-PBE0 and 18% in HISS (root mean squares). On average r²SCAN's were 7% lower, and HISS's 7% higher. The following tests are of the same methods in amorphous In–Ga–Zn oxides, and not in this film. At 34 sites r²SCAN's search was repeated with twice the effort and another seed. Of their 50 lowest barriers, 37 stayed within 0.05 eV. The rest moved by a median of 24%, and three several-fold, mostly as the defect began in another form. At the full cutoff and with opposite finite differences, 12 hops' r²SCAN prefactors moved by 0.08 of a decade (root mean square; 20%), but the harmonic approximation itself wasn't tested. Converged again in cells eight times as large, in r²SCAN at the lower cutoff, 61 barriers moved by 0.10 eV (root mean square; 12% of their mean), and most where the defect rearranges the film widely. Nine more had saddles whose filled level lay over r²SCAN's conduction edge or within 0.3 eV of it, and at least four of those ionised. Even with their electrons kept at the defect, the nine fell by 25% on average (17% in HSE06 at those structures), and two by over 75%. ", "lab_check": "Nothing that this method gives for defects in this film has been checked against measurements. Against six measured amorphous oxides with Sn or Mg, HSE06's gaps were on average 31% too narrow, and HISS's and DD-PBE0's 12 and 15% off (root mean squares). What follows is of the same method in oxides of In, Ga and Zn alone. We found no measurement of single hops in a film, or of H⁻'s, so only H⁺'s long-range diffusion was tested. For H⁺ in crystalline In₂O₃, HSE06's diffusivity at 450 °C was 6 times the measured one, within our bar of 30 times, but its activation energy was 44% (0.21 eV) too high, which misses our bar of 25%. In amorphous InGaZnO₄, HSE06's diffusivity (a geometric mean of eight cells) was off from four measured ones by a factor of 12 (from the logarithms' root mean square), within the bar of 30, being about 12 times too low at 100 °C and 19 times too high at 400. Its activation energy was 54% (0.44 eV) over the slope through those four, which misses the bar of 25%, and the other methods' were 46 to 68% over. The search was widened after the first comparison, in which HSE06 had a factor of 14 and 61%. The four are from one study, by way of a later paper's figure, of films rich in H whose ratio we took to be 1:1:1, and don't lie on one line: deuterium's slope up to 200 °C is 0.89 eV, and H's from 300 °C is 1.29. In crystalline ZnO, where we set no bar as measured slopes disagree, HSE06's diffusivity at 300 °C was about 85 times two measured ones, which traps may lower. Models of films' anneals and transistors' drift that were built on like calculations have missed their tests against measurements.", "cell": {"atoms": "In50 Ti10 O95", "side_Å": 12.61, "film's_density_g/cm³": 6.37}, "site": "cell 5, site 75, an O that was chosen at random, apart from its cell's others", "charges": [{"charge": "+1", "start": {"hydrogen_is": "a hydroxyl", "hydrogen": [{"nearest_O_Å": 0.981, "next_O_Å": 2.03, "between_those_O_Å": 2.99, "nearest_O's_metals": "In at 2.16 Å (5 O), In at 2.31 Å (6 O), In at 2.60 Å (5 O)", "Bader_charge_e": 0.59}]}, "search": "14 relaxations at neighbouring places, 28 NEBs and 34 saddles", "hops": [{"hop": "the proton moves to another O", "saddles_on_the_way": 1, "H_moves_Å": [0.88], "film's_change": {"furthest_move": "In by 0.25 Å"}, "saddle": {"its_unstable_mode_moves_most": "H", "hydrogen": [{"nearest_O_Å": 1.228, "next_O_Å": 1.28, "between_those_O_Å": 2.5, "nearest_O's_metals": "In at 2.32 Å (6 O), In at 2.34 Å (5 O), In at 2.35 Å (6 O), In at 2.53 Å (5 O)", "Bader_charge_e": 0.6}], "atoms_within_3.5_Å_of_the_moving_H_xyz": "H 0.00 0.00 0.00; O 0.29 -0.09 1.19; O -0.36 0.01 -1.23; In -1.93 -0.72 1.45; O 0.79 2.44 -0.11; In 1.44 -0.77 -2.05; In 2.37 -1.11 0.83; In -0.72 2.38 -1.44; O 1.54 -2.39 -0.61; In 0.36 2.13 1.97; In -1.95 -1.52 -1.80; O 2.97 0.14 -0.71; O -2.55 1.40 1.14; O -3.09 -0.72 -0.33; O -1.38 -2.76 1.20", "imaginary_wavenumber_cm⁻¹": 1129}, "end": {"hydrogen_is": "a hydroxyl", "hydrogen": [{"nearest_O_Å": 0.988, "next_O_Å": 1.92, "between_those_O_Å": 2.86, "nearest_O's_metals": "In at 2.35 Å (6 O), In at 2.38 Å (6 O), In at 2.41 Å (5 O), In at 2.58 Å (5 O)", "Bader_charge_e": 0.6}]}, "end_over_the_start_eV": {"r²SCAN": 0.23, "HSE06": 0.24, "DD-PBE0": 0.24, "HISS": 0.24, "HSE06, relaxed": 0.23}, "barrier_eV": {"r²SCAN": 0.45, "HSE06": 0.52, "DD-PBE0": 0.52, "HISS": 0.64, "HSE06, relaxed": 0.52}, "barrier's_range_across_methods": {"eV": 0.19, "percent_of_their_mean": 36}, "zero-point_change_eV": -0.16, "rates": {"100 °C": {"prefactor_THz": 3000.0, "log10_of_the_rate_per_second": {"r²SCAN": 9.4, "HSE06": 8.4, "DD-PBE0": 8.5, "HISS": 6.9, "HSE06, relaxed": 8.4}, "range_in_decades": 2.6, "H's_rate_over_D's": 4.1}, "250 °C": {"prefactor_THz": 770.0, "log10_of_the_rate_per_second": {"r²SCAN": 10.6, "HSE06": 9.8, "DD-PBE0": 9.9, "HISS": 8.7, "HSE06, relaxed": 9.8}, "range_in_decades": 1.8, "H's_rate_over_D's": 2.9}, "400 °C": {"prefactor_THz": 390.0, "log10_of_the_rate_per_second": {"r²SCAN": 11.2, "HSE06": 10.7, "DD-PBE0": 10.7, "HISS": 9.8, "HSE06, relaxed": 10.7}, "range_in_decades": 1.4, "H's_rate_over_D's": 2.3}}}, {"hop": "the proton moves to another O", "saddles_on_the_way": 1, "H_moves_Å": [1.48], "film's_change": {"furthest_move": "In by 0.30 Å"}, "saddle": {"its_unstable_mode_moves_most": "H", "hydrogen": [{"nearest_O_Å": 1.217, "next_O_Å": 1.27, "between_those_O_Å": 2.43, "nearest_O's_metals": "In at 2.06 Å (5 O), In at 2.27 Å (6 O), In at 2.32 Å (6 O)", "Bader_charge_e": 0.6}], "atoms_within_3.5_Å_of_the_moving_H_xyz": "H 0.00 0.00 0.00; O 0.41 1.08 0.40; O -0.56 -0.82 -0.79; In -1.00 1.77 -0.93; O 0.20 -1.05 2.16; In 1.24 -1.67 -1.45; O 2.74 -0.75 -0.09; In 0.10 1.18 2.64; In 2.70 1.42 0.32; O 1.84 0.02 -2.59; In -1.97 -1.55 2.05; In 2.10 -1.97 1.48; O -2.69 0.56 1.76; In -2.13 -2.35 -1.20; O -0.76 1.55 -2.97", "imaginary_wavenumber_cm⁻¹": 1140}, "end": {"hydrogen_is": "a hydroxyl", "hydrogen": [{"nearest_O_Å": 0.981, "next_O_Å": 1.99, "between_those_O_Å": 2.75, "nearest_O's_metals": "In at 2.10 Å (5 O), In at 2.28 Å (6 O), In at 2.33 Å (6 O)", "Bader_charge_e": 0.6}]}, "end_over_the_start_eV": {"r²SCAN": 0.08, "HSE06": 0.11, "DD-PBE0": 0.11, "HISS": 0.12, "HSE06, relaxed": 0.09}, "barrier_eV": {"r²SCAN": 0.53, "HSE06": 0.55, "DD-PBE0": 0.56, "HISS": 0.64, "HSE06, relaxed": 0.54}, "barrier's_range_across_methods": {"eV": 0.11, "percent_of_their_mean": 19}, "zero-point_change_eV": -0.13, "rates": {"100 °C": {"prefactor_THz": 890.0, "log10_of_the_rate_per_second": {"r²SCAN": 7.8, "HSE06": 7.5, "DD-PBE0": 7.4, "HISS": 6.3, "HSE06, relaxed": 7.6}, "range_in_decades": 1.5, "H's_rate_over_D's": 6.2}, "250 °C": {"prefactor_THz": 190.0, "log10_of_the_rate_per_second": {"r²SCAN": 9.2, "HSE06": 8.9, "DD-PBE0": 8.9, "HISS": 8.2, "HSE06, relaxed": 9.1}, "range_in_decades": 1.1, "H's_rate_over_D's": 3.3}, "400 °C": {"prefactor_THz": 95.0, "log10_of_the_rate_per_second": {"r²SCAN": 10.0, "HSE06": 9.8, "DD-PBE0": 9.8, "HISS": 9.2, "HSE06, relaxed": 9.9}, "range_in_decades": 0.8, "H's_rate_over_D's": 2.5}}}, {"hop": "the proton moves to another O", "saddles_on_the_way": 2, "at_the_highest": "H turns on its O", "H_moves_Å": [3.97], "film's_change": {"furthest_move": "In by 0.34 Å"}, "saddle": {"its_unstable_mode_moves_most": "H", "hydrogen": [{"nearest_O_Å": 0.959, "next_O_Å": 2.66, "between_those_O_Å": 3.48, "nearest_O's_metals": "In at 2.10 Å (5 O), In at 2.18 Å (6 O)", "Bader_charge_e": 0.53}], "atoms_within_3.5_Å_of_the_moving_H_xyz": "H 0.00 0.00 0.00; O 0.27 -0.90 0.21; In 0.09 2.43 0.14; In 2.24 -1.33 -0.38; In -1.41 -2.23 -0.22; O 0.17 1.89 -1.87; O 1.42 1.72 1.46; O -2.05 2.04 0.01; O -2.34 -1.25 1.30; O 2.72 0.38 -1.52; O -0.39 -2.41 -2.14; In -1.02 -1.16 3.00; Ti 1.52 1.04 -2.85; O -1.79 0.91 2.77; O 1.13 -0.66 3.16", "imaginary_wavenumber_cm⁻¹": 374}, "end": {"hydrogen_is": "a hydroxyl", "hydrogen": [{"nearest_O_Å": 1.003, "next_O_Å": 1.6, "between_those_O_Å": 2.56, "nearest_O's_metals": "In at 2.09 Å (5 O), In at 2.23 Å (6 O), In at 2.33 Å (6 O)", "Bader_charge_e": 0.63}]}, "end_over_the_start_eV": {"r²SCAN": 0.13, "HSE06": 0.1, "DD-PBE0": 0.1, "HISS": 0.07, "HSE06, relaxed": 0.11}, "barrier_eV": {"r²SCAN": 0.6, "HSE06": 0.53, "DD-PBE0": 0.54, "HISS": 0.48, "HSE06, relaxed": 0.53}, "barrier's_range_across_methods": {"eV": 0.12, "percent_of_their_mean": 21}, "zero-point_change_eV": -0.01, "other_saddles_that_slow_it": [{"over_r²SCAN's_highest_eV": {"r²SCAN": 0.0, "HSE06": 0.04, "DD-PBE0": 0.04, "HISS": 0.14}, "imaginary_wavenumber_cm⁻¹": 713, "zero-point_change_eV": -0.12, "prefactor_THz": {"100 °C": 500.0, "250 °C": 210.0, "400 °C": 130.0}}], "rates": {"100 °C": {"prefactor_THz": 10.0, "log10_of_the_rate_per_second": {"r²SCAN": 4.9, "HSE06": 5.8, "DD-PBE0": 5.7, "HISS": 6.1, "HSE06, relaxed": 5.8}, "range_in_decades": 1.2, "H's_rate_over_D's": 1.6}, "250 °C": {"prefactor_THz": 10.0, "log10_of_the_rate_per_second": {"r²SCAN": 7.2, "HSE06": 7.8, "DD-PBE0": 7.7, "HISS": 8.1, "HSE06, relaxed": 7.8}, "range_in_decades": 0.8, "H's_rate_over_D's": 1.4}, "400 °C": {"prefactor_THz": 10.0, "log10_of_the_rate_per_second": {"r²SCAN": 8.5, "HSE06": 8.9, "DD-PBE0": 8.9, "HISS": 9.1, "HSE06, relaxed": 9.0}, "range_in_decades": 0.6, "H's_rate_over_D's": 1.4}}, "notes": ["Its rates, and H's over D's (in r²SCAN), count the other saddle given too, while the barrier and the prefactor beside them are those of r²SCAN's highest alone. A height over it is from single points at both saddles, as the search left them, with spin tested only at a narrow gap. Relaxed HSE06 takes HSE06's."]}]}, {"charge": "−1", "start": {"hydrogen_is": "H on metal", "hydrogen": [{"nearest_O_Å": 2.667, "its_metals": "In at 1.80 Å (5 O), In at 2.08 Å (5 O)", "Bader_charge_e": -0.41}]}, "search": "22 relaxations at neighbouring places, 11 NEBs and 16 saddles", "ionising": "It can give electrons to the conduction band, as it becomes a hydroxyl. In r²SCAN the lowest such way found has its top 0.61 eV over the start. That is only an upper bound, and has no rate, since the band lies well over its true edge at this k-point. That way is lower than any hop that was found at this charge, so in r²SCAN it would probably ionise first.", "hops": [{"hop": "H moves among the metals", "saddles_on_the_way": 1, "H_moves_Å": [1.6], "film's_change": {"furthest_move": "O by 1.62 Å", "move_over_0.5_Å": "3 O", "bonds_broken": "1 In–O", "bonds_made": "2 In–O"}, "saddle": {"its_unstable_mode_moves_most": "H", "hydrogen": [{"nearest_O_Å": 2.359, "its_metals": "In at 2.02 Å (5 O), In at 2.18 Å (6 O)", "Bader_charge_e": -0.49}], "atoms_within_3.5_Å_of_the_moving_H_xyz": "H 0.00 0.00 0.00; In -1.93 0.03 0.59; In 1.34 0.20 1.71; O 0.86 -1.70 -1.39; O -0.78 0.30 2.26; Ti -0.52 -0.70 -2.30; O 0.68 2.45 0.26; O -2.07 0.10 -1.58; O 0.96 0.51 -2.63; O -1.81 -2.19 0.39; O 1.53 -2.04 1.39; O 2.93 0.24 -0.01; In 0.08 -3.00 0.08; Ti 2.54 -0.91 -1.40; In 1.41 2.48 -1.74", "imaginary_wavenumber_cm⁻¹": 185}, "end": {"hydrogen_is": "H on metal", "hydrogen": [{"nearest_O_Å": 2.293, "its_metals": "Ti at 1.91 Å (5 O), In at 1.92 Å (5 O)", "Bader_charge_e": -0.49}]}, "end_over_the_start_eV": {"r²SCAN": 0.55, "HSE06": 0.65, "DD-PBE0": 0.64, "HISS": 0.74, "HSE06, relaxed": 0.62}, "barrier_eV": {"r²SCAN": 0.74, "HSE06": 0.82, "DD-PBE0": 0.81, "HISS": 0.96, "HSE06, relaxed": 0.81}, "barrier's_range_across_methods": {"eV": 0.23, "percent_of_their_mean": 27}, "zero-point_change_eV": -0.07, "rates": {"100 °C": {"prefactor_THz": 430.0, "log10_of_the_rate_per_second": {"r²SCAN": 4.7, "HSE06": 3.6, "DD-PBE0": 3.7, "HISS": 1.6, "HSE06, relaxed": 3.7}, "range_in_decades": 3.0, "H's_rate_over_D's": 1.2}, "250 °C": {"prefactor_THz": 320.0, "log10_of_the_rate_per_second": {"r²SCAN": 7.4, "HSE06": 6.6, "DD-PBE0": 6.7, "HISS": 5.2, "HSE06, relaxed": 6.7}, "range_in_decades": 2.2, "H's_rate_over_D's": 1.2}, "400 °C": {"prefactor_THz": 270.0, "log10_of_the_rate_per_second": {"r²SCAN": 8.9, "HSE06": 8.3, "DD-PBE0": 8.4, "HISS": 7.2, "HSE06, relaxed": 8.4}, "range_in_decades": 1.7, "H's_rate_over_D's": 1.1}}}, {"hop": "H moves among the metals", "saddles_on_the_way": 1, "H_moves_Å": [3.29], "film's_change": {"furthest_move": "O by 1.78 Å", "move_over_0.5_Å": "4 O and 1 In", "bonds_broken": "3 In–O", "bonds_made": "3 In–O"}, "saddle": {"its_unstable_mode_moves_most": "H", "hydrogen": [{"nearest_O_Å": 2.211, "its_metals": "In at 1.85 Å (4 O), In at 2.23 Å (6 O)", "Bader_charge_e": -0.39}], "atoms_within_3.5_Å_of_the_moving_H_xyz": "H 0.00 0.00 0.00; In -0.14 -1.53 -1.03; O 2.03 -0.76 0.42; In 1.51 1.44 0.79; O -0.73 1.81 1.08; O -2.13 -0.79 -0.81; O 0.83 -0.04 -2.34; In -2.10 1.32 -0.35; In 1.03 -1.89 1.83; O -0.91 -0.98 2.52; O 0.10 -3.17 0.43; O -1.76 1.61 -2.44; O 1.10 1.33 2.98; In -1.00 1.27 3.09; O 2.94 1.61 -0.98", "imaginary_wavenumber_cm⁻¹": 185}, "end": {"hydrogen_is": "H on metal", "hydrogen": [{"nearest_O_Å": 2.416, "its_metals": "In at 1.77 Å (5 O), In at 2.13 Å (5 O)", "Bader_charge_e": -0.41}]}, "end_over_the_start_eV": {"r²SCAN": 0.72, "HSE06": 0.73, "DD-PBE0": 0.73, "HISS": 0.79, "HSE06, relaxed": 0.75}, "barrier_eV": {"r²SCAN": 1.32, "HSE06": 1.3, "DD-PBE0": 1.3, "HISS": 1.45, "HSE06, relaxed": 1.33}, "barrier's_range_across_methods": {"eV": 0.15, "percent_of_their_mean": 11}, "zero-point_change_eV": -0.03, "rates": {"100 °C": {"prefactor_THz": 20.0, "log10_of_the_rate_per_second": {"r²SCAN": -4.5, "HSE06": -4.2, "DD-PBE0": -4.2, "HISS": -6.2, "HSE06, relaxed": -4.6}, "range_in_decades": 2.0, "H's_rate_over_D's": 1.2}, "250 °C": {"prefactor_THz": 19.0, "log10_of_the_rate_per_second": {"r²SCAN": 0.6, "HSE06": 0.8, "DD-PBE0": 0.8, "HISS": -0.6, "HSE06, relaxed": 0.5}, "range_in_decades": 1.4, "H's_rate_over_D's": 1.1}, "400 °C": {"prefactor_THz": 18.0, "log10_of_the_rate_per_second": {"r²SCAN": 3.4, "HSE06": 3.5, "DD-PBE0": 3.5, "HISS": 2.4, "HSE06, relaxed": 3.3}, "range_in_decades": 1.1, "H's_rate_over_D's": 1.1}}}]}], "note_on_the_runs": "A run of rough relaxations has up to four, with the time of all and the steps of the longest.", "run_times": ["rough r²SCAN relaxations of a search, in our DFT code, 10 runs (156 atoms): 185 to 1,481 s each on 4 vCPUs (AMD EPYC, Intel Xeon).", "rough r²SCAN bands, with their saddles and descents, in our DFT code, 39 runs (156 atoms): 196 to 5,205 s each on 4 vCPUs (AMD EPYC, Intel Xeon).", "r²SCAN saddle search and single point, in our DFT code, 6 runs (156 atoms): 372 to 760 s each on 8 vCPUs (AMD EPYC, Intel Xeon).", "single points in HSE06, DD-PBE0, HISS, with the search for lower states, in our DFT code, 10 runs (156 atoms): 40 to 57 s each on one H100.", "HSE06 saddle search and single point, in our DFT code, 5 runs (156 atoms): 33 to 39 s each on one H100.", "r²SCAN relaxation and single point, in our DFT code, 5 runs (156 atoms): 325 to 742 s each on 8 vCPUs (AMD EPYC, Intel Xeon).", "HSE06 relaxation and single point, in our DFT code, 5 runs (156 atoms): 22 to 35 s each on one H100.", "the whole cell's rough r²SCAN force constants, by finite differences, in our DFT code, 8 runs (156 atoms): 161 to 184 s each on one H100.", "single points in r²SCAN, HSE06, DD-PBE0, HISS, with the search for lower states, in our DFT code, 2 runs (156 atoms): 57 to 65 s each on one H100."]}